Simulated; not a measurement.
{"defect": "a dangling bond on N, backed by two Si", "passivant": "H", "place": "3.7 Å into the amorphous Si₄O₅N₂ from interface 2, Si(001) under Si₄O₅N₂", "stack": "Si₄O₅N₂ on Si(001)", "series": ["one dangling bond's passivants (at H146, a dangling bond on N, backed by two Si) in a stack of Si₄O₅N₂ on Si(001), by the passivant", "H on the dangling bonds in a stack of Si₄O₅N₂ on Si(001)"], "model": "The clean cell has 236 atoms and is 11.5 × 11.5 Å in the plane. It repeats 18 Å of Si and 11 Å of amorphous Si₄O₅N₂, with no vacuum. In the plane the Si has r²SCAN's lattice constant (a = 5.444 Å). The film is one small, fully bonded network of about 2.4 g/cm³, which stands in for the glass. The channel's atoms with one, two and three bonds to O or N number 4, 4 and 1 at interface 1, and 4, 5 and 3 at interface 2. The cell is one of 48 networks that were annealed by switching bonds under a model of springs, with six H atoms on chosen sorts of site. The learned potential PET-MAD relaxed the lowest, and r²SCAN chose among eight for a low energy, a clean gap, a small field in the channel and a usual density. The cell was aged until 47 anneals and pushes with PET-MAD proposed nothing that r²SCAN put 0.01 eV lower. r²SCAN then relaxed its atoms and its period. A real interface has many local structures, and this is only one.", "method": "Plane-wave PAW DFT in our DFT code, with waves that fade out about a cutoff of 510 eV and end at 561, the one k-point (¼, ¼, ¼) and 0.01 eV of Gaussian smearing. The meta-GGA r²SCAN and the screened hybrid HSE06 each relaxed all the atoms, at a fixed lattice. The learned potential PET-MAD, which knows no charge, relaxed 11 starts of the bare defect and 14 with the passivant, and proposed their forms. Rough neutral single points, and then the relaxed states' orbitals, suggested which charges could be stable with the Fermi level between about -1.6 and 2.7 eV on HSE06's scale below. No charge past ±4 was tried, nor past ±2 in a cell that differs from the clean one only by an O atom or an added H. r²SCAN relaxed the likeliest forms, and any that were built by rule, with the charge 0 or −1 when bare and 0 with the passivant. In each charge that the passivated one held, it also relaxed any new form among the lowest two that another learned potential found from those forms and 32 or more distortions. HSE06 relaxed the lowest of them, and further starts. Each charge's lowest state was then solved again with a free spin and a search for lower electronic states. A charge counts only if it stays at the defect, and its periodic images are removed by this study's own solution of Komsa and Pasquarello's model for layered dielectrics. The single points are only of the charges that HSE06 holds. So small a cell can't show a shallow level. A layer's band edges are calculated apart, in the same functional on a k-mesh, and lined up by the potential at its inner atoms. They are the bulk material's, and lack a thin layer's confinement, though a monolayer's are those of the lone sheet. A crystal's have r²SCAN's shift from spin–orbit coupling, which nothing else has, and a glass's lie in the tails of its bands. No energy has vibrations or temperature.", "known_errors": "Against 10 measured activation energies of H₂'s reaction with dangling bonds and of the H's loss, with zero-point terms, HSE06 was 0.35 eV off on average (16% of their size). That missed our marks, but beat predicting no change between like cases. The others' mean misses were: HISS 0.36 eV (17%), r²SCAN 0.39 eV (18%). At the Si and Ge of a channel, its barriers counted from H₂ in the gas were on average 0.33 eV too low (21%), and its energies to free an H atom 0.48 eV too high (18%). Some of the measured barriers count from H₂ dissolved in the oxide, which could move that first error by 0.1 eV (6%) either way. Those are all in Si, SiGe, SiC or SiO₂, and no other material's, passivant's or step's energy was checked. r²SCAN's anharmonic X–H stretches were on average 2.6% from 12 measured ones, some of them on free surfaces. That failed our check, as it did no better between like cases than predicting no change. Against 10 measured levels of dangling bonds at Si and SiC under SiO₂, HSE06 was 0.58 eV off on average (28% of the gap). That failed our check, as it did no better between like cases than predicting no change. On Si its +1/0 levels were on average 0.31 eV too low (28%), and its 0/−1 levels 0.13 eV too high (12%). On SiC those of a C adatom over a second-layer C, which may not be the measured centre, were 2.01 eV too high (62%). Against 46 measured levels of main-group defects in bulk crystals, placed in the middle of such stacks' channels, HSE06 gave a value for 43, and was 0.13 eV off on average (7% of the gap). That missed our marks, but beat predicting no change between like cases. Against 24 measured levels of transition metals placed likewise, HSE06 was 0.18 eV off on average (13% of the gap). That passed our check. Against 9 measured levels in insulators, which are less surely assigned, HSE06 gave a value for 7, and was 0.54 eV off on average (8% of the insulator's calculated gap), mostly too low. That missed our marks, but beat predicting no change between like cases. Against 36 measured valence offsets at insulators, HSE06 was 0.73 eV off on average (36% of their size), mostly too low. That missed our marks, but beat predicting no change between like cases. HSE06's isotropic hyperfine couplings were a median of 22% from 9 measured ones. That missed our marks, but beat predicting no change between like cases. A 4×4 k-mesh moved r²SCAN's formation energies of seven defects by up to 0.03 eV (about 1%) in a stack on Si that is 12 Å wide, and a Si vacancy's by 0.18 eV (about 5%) in one of 11 Å. The search for forms had one round unless the method says two, and it can miss a lower one, above all in a glass. After one round, a harder search put some charge over 0.1 eV lower in r²SCAN in 18 of 70 random defects, by 0.55 eV on average (19% of those formation energies) and up to 1.3. After two, a third round did so in 8 of 50 others, by 0.47 eV on average (23% of those formation energies) and up to 1.0. A state with fewer than two unpaired electrons had our DFT code's light search for lower electronic states, and its standard one lowered none of 180 such states. In 139 defects, VASP's r²SCAN levels on the same structures differed by 0.02 eV on average (0.8% of the first layer's HSE06 gap). In 73 cases drawn at random, a wider search from another seed found a passivated form over 0.1 eV lower in r²SCAN for 21, by up to 3.44 eV (74% of its binding energy). In 69 cases, VASP's r²SCAN binding energy on the same structures differed by 0.03 eV on average (0.5%).", "notes": ["The passivated site is the clean stack's own, which was built round this H.", "In each charge the search preferred forms in which the passivant stays as a cap on that atom. One with other bonds can be lower.", "The lone interstitial: In HSE06's charge +1 it brings the new bond N138–H237. In HSE06's charge −1 it brings the new bond Si176–H237.", "Bare: The defect may have further levels in its own layer's wider gap, since a charge whose orbital lies in the bands of Si can't be kept on it here.", "Bare: At a level outside the gap of Si, one of the two charges would in time give its carrier to those bands. It stays at the defect here, since this thin cell's gap is wider or its own atoms hold it.", "With the passivant: No other charge was run, as no form had an orbital at the defect that could take one in that range. This cell can't show a shallow level.", "With the passivant: The defect may have further levels in its own layer's wider gap, since a charge whose orbital lies in the bands of Si can't be kept on it here."], "conventions": "Edges, levels and orbitals count from each functional's own valence edge of Si, where that layer comes nearest to the bare defect, though a lone interstitial inside that layer counts from the edge at its own place. A built-in field makes that edge vary with depth, which moves any energy that changes the charge. A binding energy is what it takes to remove the passivant, and a reaction energy is negative where passivation gives energy off. An energy at an edge or at mid-gap has the Fermi level there in Si, and each defect in its lowest held charge. Atoms keep their numbers in the clean stack, added ones follow those, and z runs across the layers. Each near atom is at its periodic image nearest the defect, so a bond may cross the cell's edge. An IAO charge is an atom's charge in our DFT code's intrinsic atomic orbitals.", "band_edges_eV": {"HSE06": {"Si": {"valence": 0.0, "conduction": 1.13}, "amorphous Si₄O₅N₂": {"valence": -2.33, "conduction": 3.67}}, "HISS": {"Si": {"valence": 0.0, "conduction": 1.41}, "amorphous Si₄O₅N₂": {"valence": -2.66, "conduction": 4.2}}, "TASK": {"Si": {"valence": 0.0, "conduction": 1.0}, "amorphous Si₄O₅N₂": {"valence": -2.24, "conduction": 4.38}}, "r²SCAN": {"Si": {"valence": 0.0, "conduction": 0.76}, "amorphous Si₄O₅N₂": {"valence": -1.93, "conduction": 3.11}}, "G₀W₀ from HSE06, in the bulk crystal, on HSE06's scale, with no like correction to the defect's levels": {"known_error": "G₀W₀'s edges aren't shown to be better than the hybrids'. It has no vertex terms or vibrations, its gap of Si is 1.41 eV, or 26% over the 1.12 measured at room temperature, and a start from r²SCAN made seven crystals' gaps 6 to 15% narrower.", "Si": {"valence": -0.55, "conduction": 0.86}}}, "binding_energy_eV": {"against a free H atom": {"with both in charge 0": {"HSE06": 5.15, "HISS": 5.19}, "at the valence edge": {"HSE06": 5.1, "HISS": 5.19, "r²SCAN": 4.78}, "at mid-gap": {"HSE06": 4.54, "HISS": 4.74, "r²SCAN": 4.4}, "at the conduction edge": {"HSE06": 3.98, "HISS": 4.04, "r²SCAN": 4.02}}, "against interstitial H, as found at one place 4.3 Å into the amorphous Si₄O₅N₂": {"at the valence edge, where HSE06 gives that the charge +1": {"HSE06": 3.52, "r²SCAN": 3.47}, "at mid-gap, where HSE06 gives that the charge +1": {"HSE06": 3.52, "r²SCAN": 3.27}, "at the conduction edge, where HSE06 gives that the charge −1": {"HSE06": 2.46, "r²SCAN": 2.51}}}, "reaction_energy_at_mid-gap_eV": {"exchanging atoms with H₂ molecules": {"HSE06": -2.28, "HISS": -2.48, "r²SCAN": -2.07}}, "effect on the gap of Si": {"bare, it has the charge −1 across the gap, as a fixed charge or an ionised acceptor; with the passivant, it is neutral across the gap": ["HSE06", "r²SCAN"], "bare, it has a deep level in the gap; with the passivant, it is neutral across the gap": ["HISS"]}, "lowest_held_charges_as_the_Fermi_level_rises_through_that_gap": {"bare": {"HSE06": ["−1"], "HISS": ["0", "−1"], "TASK": ["−1"], "r²SCAN": ["−1"]}, "passivated": {"HSE06": ["0"], "HISS": ["0"], "r²SCAN": ["0"]}}, "charge_transition_levels_eV": {"bare": {"0/−1": {"HSE06": -0.05, "HISS": 0.26, "TASK": -0.59}}, "passivated": "No deep level was found."}, "agreement_of_the_functionals": {"spread_of_the_binding_energy_at_mid-gap": "0.34 eV, or 7% of HSE06's binding energy", "all_give_the_reaction_with_the_elements_one_sign": true, "all_give_one_effect_on_the_gap": false}, "bare_at_mid-gap_in_HSE06": [{"charge": "−1", "net_spin_moment_mu_B": 0, "atoms": [{"atom": "N145", "bonds_angstrom": {"Si151": 1.63, "Si153": 1.634}, "bond_angles_degrees": [115.7], "iao_charge": -1.2, "iao_charge_in_the_clean_stack": -1.07}], "largest_move_of_a_host_atom_angstrom": {"within 5 Å": 0.13, "beyond": 0.05}, "localised_orbitals": [{"eV": -0.84, "spin": "both", "filling": 1.0, "share_on_the_near_atoms": 0.45, "largest_shares": {"N145": 0.29}}, {"eV": -0.41, "spin": "both", "filling": 1.0, "share_on_the_near_atoms": 0.9, "largest_shares": {"N145": 0.64}}], "included_correction_for_periodic_images_eV": 0.15}], "passivated_in_HSE06": [{"charge": "0", "net_spin_moment_mu_B": 0, "atoms": [{"atom": "N145", "bonds_angstrom": {"H146": 1.009, "Si153": 1.708, "Si151": 1.711}, "bond_angles_degrees": [118.1, 118.3, 121.1], "iao_charge": -1.07, "iao_charge_in_the_clean_stack": -1.07}, {"atom": "H146", "bonds_angstrom": {"N145": 1.009}, "iao_charge": 0.34, "iao_charge_in_the_clean_stack": 0.34}], "distances_across_the_defect_angstrom": {"N145–H146": 1.01}, "largest_move_of_a_host_atom_angstrom": {"within 5 Å": 0.01, "beyond": 0.01}, "localised_orbitals": [{"eV": -2.42, "spin": "both", "filling": 1.0, "share_on_the_near_atoms": 0.43, "largest_shares": {"N145": 0.18, "N124": 0.09, "N123": 0.08}}], "included_correction_for_periodic_images_eV": 0.0, "near_atoms_angstrom": {"H146": [-0.02, -0.29, -0.42], "N145": [0.02, 0.29, 0.42], "Si151": [1.29, 1.43, 0.56], "Si153": [-1.35, 0.48, 1.42], "O235": [2.54, 0.88, -0.31], "O217": [-2.48, 1.36, 0.62], "O227": [1.55, -0.51, -2.54], "N130": [-1.99, -0.99, 2.04], "O221": [-0.79, 1.36, 2.67], "O196": [0.99, 2.02, -2.2], "N124": [0.73, 3.08, 0.16], "N123": [1.78, 1.5, 2.18], "O190": [-1.46, 2.76, -1.39], "Si161": [0.13, 3.15, -1.44], "Si170": [-2.38, 2.84, -0.06], "Si179": [1.92, 0.99, -3.03], "Si154": [2.16, -2.0, -2.49], "Si162": [0.54, 2.13, 3.19], "O189": [0.89, -3.0, -2.31]}}], "hydrogen's_vibrations_in_r²SCAN": {"charge": "0", "stretches_with_only_that_bond's_atoms_moving_per_cm": [{"bond": "N145–H146", "length_angstrom": 1.011, "with_H": {"harmonic": 3575, "anharmonic_fundamental": 3434}, "with_D": {"harmonic": 2612, "anharmonic_fundamental": 2537}}], "harmonic_modes_of_its_H_with_all_other_atoms_held_per_cm": [396, 1039, 3458], "their_zero_point_energy_eV": {"H": 0.303, "D": 0.215}}, "run_times": ["r²SCAN relaxation in our DFT code, 33 runs (235 to 237 atoms): 56 to 401 s each on 16 vCPUs (AMD EPYC, AMD EPYC 9755, Intel Xeon, Intel Xeon 6975P-C).", "search of the defect's forms with the learned potential PET-MAD, 4 runs (235 to 237 atoms): 128 to 648 s each on 16 vCPUs (AMD EPYC, Intel Xeon).", "r²SCAN single point with a search for lower states in our DFT code, 6 runs (235 to 237 atoms): 86 to 219 s each on 16 vCPUs (AMD EPYC, AMD EPYC 9755, Intel Xeon).", "r²SCAN rough single points on the proposed forms in our DFT code, 10 runs (235 to 237 atoms): 29 to 180 s each on 16 vCPUs (AMD EPYC, Intel Xeon).", "HSE06 relaxation in our DFT code, 3 runs (235 to 236 atoms): 190 to 551 s each on 16 vCPUs (AMD EPYC, Intel Xeon).", "HSE06 single point with a search for lower states in our DFT code, 6 runs (235 to 237 atoms): 29 to 43 s each on one H200.", "HSE06 relaxation in our DFT code, 6 runs (235 to 237 atoms): 14 to 35 s each on one H200.", "HISS single point with a search for lower states in our DFT code, 3 runs (235 to 236 atoms): 46 to 60 s each on one H200.", "TASK single point with a search for lower states in our DFT code, 3 runs (235 to 236 atoms): 90 to 492 s each on 16 vCPUs (AMD EPYC).", "relaxations with a learned potential, and not DFT, 7 runs (236 to 237 atoms): 6 to 14 s each on one shared H100.", "HSE06 single point with a search for lower states in our DFT code (236 atoms): 614 s on 32 vCPUs (Intel Xeon).", "HISS single point with a search for lower states in our DFT code (236 atoms): 922 s on 32 vCPUs (AMD EPYC 9755).", "r²SCAN displacements of hydrogen in our DFT code (236 atoms): 909 s on 16 vCPUs (Intel Xeon)."]}